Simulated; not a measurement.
{"property": "how strain changes a point defect's energies", "host": "orthorhombic NiSi", "formula": "NiSi", "defect": "Co on a site of Ni", "symbol": "Co_Ni", "method": "Plane-wave PAW DFT, in a supercell of 96 sites with 4×4×4 k-points, Methfessel–Paxton smearing of 0.2 eV and the defect's own symmetry, at 0 K and without vibrations, dispersion or spin–orbit coupling. It started on that site and was rattled and relaxed, and no other site was searched. PBEsol relaxed the atoms to 0.005 eV/Å without strain, and to 0.01 at each strain of the series. r²SCAN and RPBE each moved the atoms again, without strain. Each method has its own lattice and elastic constants, and its cutoff's middle is 390 eV in PBEsol, 570 eV in r²SCAN and 390 eV in RPBE. Each relaxed cell was searched for lower electronic states of that symmetry. A strained one starts from the unstrained structure and magnetic order, so another form may come lower under strain. Dipoles come from the stress less the perfect supercell's, averaged over the defect's own symmetry.", "known_error": "On about 4×4×4 k-points the main method (PBEsol, or RPBE in Fe, Co and Ni) missed 63 measured volumes of solutes and vacancies in elemental metals by just over 25% of their mean size on average, with every clear sign right, which narrowly fails a mark that was set beforehand. It was worst in iron and for both vacancies that were checked, whose contractions came out about twice the measured ones. No compound was checked. The series' departures from straight lines depend on the k-mesh, and are unsure.", "definitions": "Strain and stress are positive in tension. The conventional cell's a lies along x and its b in the plane of x and y, and tensors are listed as xx, yy, zz, yz, xz and xy. The elastic dipole is minus the formation energy's slope in the strain, with the atoms' chemical potentials fixed. The relaxation volume is that energy's slope in the pressure, where 1 Å³ is 6.24 meV/GPa. It's the crystal's change of volume at a fixed number of sites. An atom's listed neighbours are only its nearest, and may leave out bonds that are over about a tenth longer. Under biaxial strain the crystal is a film on the named plane with a free face, and under uniaxial stress a bar along the named direction with free sides, both by linear elasticity.", "notes": ["In this host the slopes under biaxial strain or uniaxial stress depend on the k-mesh, and are rough. In four repeats on a finer k-mesh in this host, a slope under biaxial strain or uniaxial stress moved by 12 to 43% of its record's largest."], "host_crystal": {"space_group": "Pnma", "a_b_c_Å": {"PBEsol": [5.099, 3.359, 5.511], "r²SCAN": [5.111, 3.345, 5.568], "RPBE": [5.213, 3.378, 5.667]}, "volume_per_atom_Å3": {"PBEsol": 11.8, "r²SCAN": 11.9, "RPBE": 12.48}, "bulk_modulus_GPa": {"PBEsol": 182, "r²SCAN": 179, "RPBE": 156}, "elastic_constants_in_PBEsol_GPa": {"C11": 294, "C12": 178, "C13": 100, "C22": 244, "C23": 165, "C33": 246, "C44": 119, "C55": 142, "C66": 141}}, "structure_in_PBEsol": {"point_group_within_0.04_Å": "m", "in_words": "One Co has 6 Si at 2.24 to 2.35 Å, and lies on a site of Ni, which in the perfect crystal has 6 neighbours at a mean 2.33 Å.", "nearest_atoms_Å": ["Co 0.00 0.00 0.00", "Si -1.66 0.00 -1.50", "Si -0.94 -1.67 1.21", "Si -0.94 1.67 1.21", "Si 0.84 0.00 2.16", "Si 1.57 1.66 -0.55", "Si 1.57 -1.66 -0.55"]}, "Bader_charges_and_volumes_in_PBEsol": "Co -0.65 e and 12.2 Å³; the perfect host's Ni -0.57 e and 12.2 Å³; the perfect host's Si +0.57 e and 11.4 Å³", "elastic_dipole_eV": {"PBEsol": [-1.6, -1.7, 0.0, 0.0, 0.2, 0.0], "r²SCAN": [-1.8, -1.8, 0.1, 0.0, 0.3, 0.0], "RPBE": [-1.6, -1.9, 0.1, 0.0, 0.2, 0.0]}, "relaxation_volume_Å3": {"PBEsol": -0.7, "r²SCAN": -0.9, "RPBE": -0.9}, "slopes_of_the_formation_energy": {"meV_per_%_of_biaxial_strain": {"(0 0 1)": {"PBEsol": 34, "r²SCAN": 36, "RPBE": 36}}, "meV_per_%_of_strain_under_uniaxial_stress": {"[1 0 0]": {"PBEsol": 2, "r²SCAN": 4, "RPBE": -1}}}, "agreement_of_the_methods": "Each of the defect's volumes and slopes has 3 methods. Of the 2 that aren't close to zero, they agree on every sign, and their range is a median 14% of the largest size.", "series_in_PBEsol": {"hydrostatic_pressure": {"volume_change_%": [-1.5, 0.0, 1.5], "pressure_GPa": [2.82, 0.0, -2.63], "defect": {"change_in_formation_energy_meV": [-12, 0, 12], "mean_distance_from_Co_to_its_6_nearest_Si_Å": [2.286, 2.296, 2.307]}}, "biaxial_strain_on_(0 0 1)": {"strain_%": [-2.0, -1.0, 0.0, 1.0, 2.0], "stress_GPa": [-6.68, -3.2, 0.0, 2.91, 5.59], "volume_change_per_unit_strain": 0.92, "defect": {"change_in_formation_energy_meV": [-74, -36, 0, 31, 57], "mean_distance_from_Co_to_its_6_nearest_Si_Å": [2.282, 2.289, 2.296, 2.304, 2.311]}}, "uniaxial_stress_along_[1 0 0]": {"strain_%": [-1.0, 0.0, 1.0], "stress_GPa": [-1.74, 0.0, 1.46], "volume_change_per_unit_strain": 0.32, "defect": {"change_in_formation_energy_meV": [-1, 0, 2], "mean_distance_from_Co_to_its_6_nearest_Si_Å": [2.295, 2.296, 2.298]}}}, "run_times": ["PBEsol relaxation, in the DFT code (96 atoms): 45 s on 32 vCPUs (AMD EPYC).", "PBEsol relaxation and search for lower states of the perfect supercell, in the DFT code (96 atoms): 40 s on 32 vCPUs (AMD EPYC).", "PBEsol relaxation and search for lower states, in the DFT code (96 atoms): 172 s on 32 vCPUs (AMD EPYC).", "PBEsol relaxations and searches for lower states under strain of the perfect supercell, in the DFT code, 3 runs (96 atoms): 86 to 167 s each on 32 vCPUs (AMD EPYC).", "PBEsol relaxations and searches for lower states under strain, in the DFT code, 3 runs (96 atoms): 323 to 729 s each on 32 vCPUs (AMD EPYC, Intel Xeon).", "r²SCAN relaxation and search for lower states of the perfect supercell, in the DFT code (96 atoms): 93 s on 32 vCPUs (AMD EPYC).", "r²SCAN relaxation and search for lower states, in the DFT code (96 atoms): 519 s on 32 vCPUs (AMD EPYC).", "RPBE relaxation and search for lower states of the perfect supercell, in the DFT code (96 atoms): 44 s on 32 vCPUs (AMD EPYC).", "RPBE relaxation and search for lower states, in the DFT code (96 atoms): 168 s on 32 vCPUs (AMD EPYC)."]}